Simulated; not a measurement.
{"formula": "AgAsF6", "space_group": "Fm-3m", "property": "relaxed structure and formation energy", "method": {"name": "r²SCAN", "program": "dft", "known_error": "On oxides and halides in our tests, it missed measured formation enthalpies by 0.07 eV per atom and volumes by 1% on average. Its competing phases and elements may have used any of our builds. Put on one zero, their energies agreed within 0.13 meV per atom in nine of ten, but about one magnetic run in fifty ended in another state."}, "notes": ["A learned potential took the relaxation's first steps, and DFT finished it. No distortion of lower symmetry was looked for, except any that an order of spins or orbitals brings, so the crystal may be unstable against one.", "The hull is built from a list of measured and predicted phases of these elements, in the same method. Most of those were relaxed by a learned potential and then loosely by DFT, which in a few left the potential's cell as it was.", "In our tests the cohesive energies of 22 transition metals missed by 0.4 eV per atom on average, and a compound carries its elements' errors in proportion.", "The formation energy is relative to fcc Ag, black As (not its usual form) and F₂ molecules.", "The relaxed crystal is itself among the listed phases, one from the Materials Project.", "r²SCAN puts Cu's and Ag's filled d levels too high, so such a compound's gap is typically 1 to 2 eV too narrow, and can close."], "structure": {"cell": {"a": 8.34}, "sites": [["Ag", "4a", 0, 0, 0], ["As", "4b", 0.5, 0.5, 0.5], ["F", "24e", 0.291, 0, 0]], "relaxed_in": "r²SCAN", "before_relaxation": {"source": "a calculated one from the Materials Project", "space_group": "Fm-3m", "cell": {"a": 8.312}, "sites": [["Ag", "4a", 0, 0, 0], ["As", "4b", 0.5, 0.5, 0.5], ["F", "24e", 0.2896, 0, 0]]}}, "values": {"formation_energy_eV_per_atom": -2.053, "energy_above_hull_meV_per_atom": 25, "cohesive_energy_eV_per_atom": 3.43, "band_gap_eV": 2.6, "gap_is_direct": true, "least_direct_gap_eV": 2.6, "density_g_per_cm3": 3.4, "volume_Å3_per_atom": 18.13, "magnetic_order": "none", "dimensions_of_bonding": 3, "is_polar": false, "nearest_neighbours_Å": {"As–F": 1.74, "Ag–F": 2.43}, "neighbours": {"Ag": "6 F at 2.43 Å [AgF₆ octahedron]", "As": "6 F at 1.74 Å [AsF₆ octahedron]", "F": "1 As at 1.74 Å and 1 Ag at 2.43 Å (As–F–Ag 180°)"}, "lowest_mixture_of_other_formulas": [{"formula": "Ag(AsF6)2", "space_group": "P-1", "share_of_atoms": 0.703, "formation_energy_eV_per_atom": -2.079, "structure_is_by_analogy": true}, {"formula": "As2F8", "space_group": "P2_1/m", "share_of_atoms": 0.156, "formation_energy_eV_per_atom": -2.247, "structure_is_by_analogy": true}, {"formula": "Ag5F4", "space_group": "C2/m", "share_of_atoms": 0.141, "formation_energy_eV_per_atom": -1.064, "structure_is_from": "our own calculations"}], "energy_above_that_mixture_meV_per_atom": -91}, "notes_on_the_results": {"notes": ["Through its 6 F, Ag shares corners with 6 As. Through its 6 F, As shares corners with 6 Ag.", "The crystal lies 25 meV per atom above another structure of this formula, one from Alexandria in space group R-3. That structure has a formation energy of −2.079 eV per atom and 14.0 Å³ per atom, and is listed with 8 atoms in its primitive cell. On its own mesh of k-points, that structure's gap is 2.9 eV in r²SCAN.", "No moments survive from a start with parallel spins.", "The band gap is direct, at Γ. The valence bands are as high at X, to within 0.01 eV."]}, "run_times": {"relaxation_and_ground_state": ["r²SCAN single point, 2 runs (8 atoms): 5 s (4×4×4 k-mesh, spin-polarised) and 8 s (7×7×7 k-mesh) on 4 vCPUs (Intel Xeon).", "r²SCAN relaxation (8 atoms, 4×4×4 k-mesh, 4 steps): 11 s on 4 vCPUs (Intel Xeon Platinum 8259CL).", "r²SCAN single point with band energies, 2 runs (8 atoms, 4×4×4 k-mesh): 3 s (bands at 11 k-points) and 7 s (bands at 33 k-points) on 4 vCPUs (Intel Xeon).", "Together these used 2.3 vCPU-minutes."]}}